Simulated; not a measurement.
{"formula": "Nb2N", "space_group": "Pnnm", "property": "electric field gradients and quadrupole couplings", "method": {"name": "r²SCAN", "program": "dft", "known_error": "In our tests on 74 crystals, 83 quadrupole couplings of various elements lay typically 10% from the measured ones, and within 25% four times in five, though small ones can be far off."}, "notes": ["The gradients are for atoms at rest. Vzz is the tensor's principal value of largest size. A coupling is the size of eQVzz/h, for the isotope's tabulated quadrupole moment Q (Stone, IAEA, INDC(NDS)-0833, 2021)."], "caution": "Some of these results are doubtful; see the notes after them.", "values": {"sites": {"Nb": {"Vzz_1e21_V_per_m2": -3.02, "asymmetry": 0.12, "Vzz_axis": "at 45° to its shortest bond (to N)", "isotope": "93Nb", "quadrupole_coupling_size_MHz": 23.4, "highest_NQR_line_MHz": 3.89}, "N": {"Vzz_1e21_V_per_m2": 0.12, "asymmetry": 0.13, "isotope": "14N", "quadrupole_coupling_size_MHz": 0.058, "highest_NQR_line_MHz": 0.045}}}, "structure": {"cell": {"a": 4.916, "b": 5.42, "c": 3.031}, "sites": [["Nb", "4g", 0.2413, 0.3382, 0], ["N", "2a", 0, 0, 0]], "relaxed_in": "r²SCAN", "starting_structure": "a calculated one from the Open Quantum Materials Database"}, "ground_state": {"method": "r²SCAN", "program": "dft", "energy_above_hull_meV_per_atom": 37, "magnetic_order": "none"}, "notes_on_the_results": {"notes": ["Among the atoms of Nb, Vzz lies along 2 different directions.", "By Löwdin's projections, Nb's d orbitals hold 4.11 electrons, and dxy + dx²−y² − (dxz + dyz)/2 − dz² is +0.14, with z along the axis of Vzz. These counts move charge from anions to cations, so they compare only between sites with like neighbours, and to about 0.03 electron. A positive imbalance makes Vzz more positive, but uneven p orbitals, which aren't counted, often outweigh it.", "At N, a coarser mesh of k-points may change the gradient by up to a quarter, or by 0.04 × 10²¹ V/m² where it is small.", "The remaining notes are on the crystal's structure and ground state.", "The crystal lies 37 meV per atom above another structure of this formula, one from the Materials Project in space group P-31m."]}, "run_times": {"this_property": ["r²SCAN single point with electric field gradients (6 atoms, 4,752 k-points): 11 s on 16 vCPUs (AMD EPYC).", "r²SCAN single point with electric field gradients (6 atoms, 2,304 k-points): 16 s on 4 vCPUs (AMD EPYC).", "r²SCAN single point (6 atoms, 1,092 k-points): 11 s on 4 vCPUs (AMD EPYC).", "Together these used 4.7 vCPU-minutes."]}}